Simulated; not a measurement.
{"formula": "FeAgAl2", "space_group": "P4/mmm", "property": "magnetocrystalline anisotropy and orbital moments", "method": {"name": "r²SCAN with spin–orbit coupling, in the projected form, by second variation, summed by tetrahedra", "program": "dft", "known_error": "On 20 ferromagnetic metals in our tests, given their measured structures and orders, it had the measured easy direction for 16 and the anisotropy constant within a factor of two for 10, but another order can reverse its sign. r²SCAN has no unique form for spins that can tilt. On 60 random magnets with small cells, in the DFT code but with smearing, older PAW data and coarser k-meshes, the spin–orbit part in its multicollinear form, which we trust less, differed from the projected form's by a median of 21%, and had the other sign for 6. In the projected form, second variation came within 10% of self-consistent runs for 56 of the 58 of those that had both."}, "notes": ["In the calculated order, spins are opposed in all of the Fe–Fe pairs at 2.96 Å and in none at 4.19 Å. The real crystal's pattern can be another.", "The anisotropy is for 0 K, and includes the dipolar energy. We haven't tested the orbital moments against measurements.", "The remaining notes are on the crystal's structure and ground state.", "r²SCAN puts the magnetic metals Cr, Fe and Co too low in energy beside many of their compounds, so one that has been made can seem unstable, most of all where that element is among its competing phases.", "r²SCAN can give a metal moments that are too large, or that the real one lacks, and can choose the wrong order."], "structure": {"cell": {"a": 2.963, "c": 6.375}, "sites": [["Fe", "1a", 0, 0, 0], ["Ag", "1b", 0, 0, 0.5], ["Al", "2h", 0.5, 0.5, 0.211]], "relaxed_in": "r²SCAN", "starting_structure": "a calculated one from the Alexandria database"}, "values": {"anisotropy_constant_MJ_per_m3": 0.092, "anisotropy_energy_meV_per_magnetic_atom": 0.032, "easy_axis": "c", "direction_is_clear_of_the_k_point_error": true, "orbital_moments_μB": {"spins along c": {"Fe": 0.033}, "spins along a": {"Fe": 0.042}}}, "ground_state": {"method": "r²SCAN", "program": "dft", "energy_above_hull_meV_per_atom": 41, "magnetic_order": "antiferromagnetic"}, "notes_on_the_results": {"notes": ["Spin–orbit coupling is added to the collinear state by second variation. In r²SCAN the spin moments within atomic spheres are Fe ±1.49 μB.", "The easy axis is c. Spins at right angles to it, along a, cost 0.0322 meV per magnetic atom more, so K = 0.092 MJ/m³, to within about 0.011 from the k-points and how they are summed.", "In meV per magnetic atom, the energy along a less that along c is made of +0.0263 from spin–orbit coupling in second variation with smearing, −0.0025 from removing the smearing and +0.0084 from the dipolar fields between the atoms (without a sample's shape). Half the change in each element's spin–orbit energy is Fe +0.0099, Ag +0.0120, Al +0.0020. That splits what two elements cause together equally between them, and would add up to the first part if second order were exact.", "Orbital moments are means over a site's atoms, projected on orthogonalised (Löwdin) atomic orbitals, in second variation, and positive where parallel to the atom's spin.", "The dipolar part is summed over the spin density of the run without spin–orbit coupling. It leaves out each atom's field on itself, taking an atom to be all the points that lie nearest to it. With touching spheres as the atoms, it would be +0.0083 meV per magnetic atom, in place of +0.0084.", "In its projected form, r²SCAN sees the spin density only along the direction that is being tested, so a tilt of the spins away from that direction has no exchange field.", "The finest k-mesh has 3,456 points. The directions' energies are summed on it by tetrahedra, which have no smearing but converge more slowly with the k-mesh. The density, the spin and orbital moments and the elements' shares have a Gaussian smearing of 0.1 eV. The PAW data and the cutoff, of 561 eV, are the defaults of the DFT code."]}, "run_times": {"this_property": ["r²SCAN single point (8 atoms, 432 k-points, spin-polarised): 10 s on 4 vCPUs (Intel Xeon).", "NumPy and SciPy, dipolar sum over the spin density: 2 s on 4 vCPUs (Intel Xeon).", "r²SCAN single point with force-theorem magnetic anisotropy, continued from the converged state (8 atoms, 432 k-points, 3,456-point k-mesh for the non-self-consistent bands, spin-polarised): 1.7 min on 4 vCPUs (Intel Xeon).", "Together these used 7.7 vCPU-minutes."]}}